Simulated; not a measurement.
{"formula": "Pb3Cu3(PO4)4", "space_group": "C2/c", "property": "orbital make-up of the electronic states", "method": {"name": "r²SCAN+U (U = 3 eV on Cu), with Löwdin's projections of the states", "program": "our DFT code", "known_error": "In our tests on eleven compounds of Cr to Ni, VASP's U, which acts on other orbitals than our DFT code's, gave the d states 1 to 9 points more of the valence edge, in one made the lowest empty state another band's, and moved the d states' centre up by up to 0.4 eV and the anion's p down by up to 0.6 in the five where those were compared, while another choice of orbitals often changes a share by 10 to 60% of itself."}, "notes": ["Our DFT code projects the states on free atoms' orbitals, made orthogonal by Löwdin's method, and our own script averages over energy, so counts and shares are approximate.", "A shell's centre is the mean energy of the middle 80% of its filled states, over all its element's atoms, and its marks are the means around their 10% and 90% points. Its count includes its share of the bonds, so a formally empty shell has one too.", "What a shell has below the lowest energy that is counted, as in the 2s bands of N, O and F, is left out, so its count can be short.", "Energies are from the valence-band top, and states are counted down to −12 eV, or −17 for Pb 6s. A shell may have gaps between its marks, so its centre is a mean and needn't be a level. Weight in a distant band can pull a mark far out, and the centre too.", "The U lowers the filled states of the shell that it acts on and raises the empty ones, so these figures depend on its size.", "The shares of the highest filled and the lowest empty state are means over any states that are degenerate with them. Those within 0.3 eV can differ, since a flatter band nearby can outweigh that state.", "The rest of the states lies in shells that aren't named, such as most elements' outer s, or in no orbital, as between the atoms. Most metals' empty p shells aren't projected on, so their neighbours' counts and shares take in part of that weight.", "These states are calculated without spin–orbit coupling, which would split Pb 6p.", "The remaining notes are on the crystal's structure and ground state.", "In our tests on ten oxides and oxychlorides of divalent Cu, the gap in r²SCAN with a U missed measured ones by 0.4 eV on average, and was from 1.0 too narrow to 0.4 too wide.", "r²SCAN+U can choose the wrong magnetic order, or give one to a crystal that really has none.", "Where Cu is beyond divalent, the gap and the moments can be false: r²SCAN with a U gave both to LaCuO₃, whose films are paramagnetic metals (Wang et al., arXiv:2504.07369, 2025)."], "caution": "The crystal's structure or ground state is in some doubt; see the notes after the results.", "values": {"filled_shells": {"Pb 6s": {"electrons_per_atom": 1.9, "centre_eV": -4.94, "lower_mark_eV": -7.8, "upper_mark_eV": -0.6}, "Pb 6p": {"electrons_per_atom": 0.8, "centre_eV": -3.62, "lower_mark_eV": -6.8, "upper_mark_eV": -1.3}, "Cu 3d": {"electrons_per_atom": 9.2, "centre_eV": -3.38, "lower_mark_eV": -5.6, "upper_mark_eV": -1.4}, "P 3p": {"electrons_per_atom": 1.1, "centre_eV": -5.23, "lower_mark_eV": -6.8, "upper_mark_eV": -2.5}, "O 2p": {"electrons_per_atom": 5.0, "centre_eV": -3.1, "lower_mark_eV": -6.8, "upper_mark_eV": -0.7}}, "shares_within_0.3_eV_of_the_valence_band_top_percent": {"O 2p": 76, "Cu 3d": 11, "Pb 6s": 9, "Pb 6p": 1, "the rest": 2}, "shares_within_0.3_eV_of_the_conduction_band_bottom_percent": {"Cu 3d": 70, "O 2p": 23, "P 3p": 1, "Pb 6p": 1, "the rest": 6}, "shares_of_the_highest_filled_state_percent": {"O 2p": 75, "Cu 3d": 19, "Pb 6s": 4, "the rest": 2}, "shares_of_the_lowest_empty_state_percent": {"Cu 3d": 70, "O 2p": 21, "Pb 6p": 2, "the rest": 7}, "other_spins_edge_below_the_valence_band_top_eV": 0.08, "other_spins_edge_above_the_conduction_band_bottom_eV": 0.01, "top_and_bottom_have_opposite_spins": false}, "structure": {"cell": {"a": 17.749, "b": 4.936, "c": 17.917, "beta": 115.89}, "sites": [["Pb", "4e", 0, 0.2125, 0.25], ["Pb", "8f", 0.1076, 0.1944, 0.0946], ["Cu", "4c", 0.25, 0.25, 0], ["Cu", "8f", 0.2237, 0.2235, 0.3519], ["P", "8f", 0.1352, 0.244, 0.4702], ["P", "8f", 0.1517, 0.2729, 0.7387], ["O", "8f", 0.0541, 0.167, 0.4737], ["O", "8f", 0.0671, 0.1292, 0.7098], ["O", "8f", 0.1328, 0.1824, 0.3849], ["O", "8f", 0.1414, 0.4181, 0.2425], ["O", "8f", 0.1558, 0.4553, 0.9946], ["O", "8f", 0.1788, 0.2128, 0.6677], ["O", "8f", 0.2072, 0.0666, 0.5367], ["O", "8f", 0.2186, 0.1731, 0.8228]], "relaxed_in": "r²SCAN+U (U = 3 eV on Cu)", "starting_structure": "a calculated one from the Materials Project"}, "ground_state": {"method": "r²SCAN+U", "program": "our DFT code", "energy_above_hull_meV_per_atom": 0, "magnetic_order": "ferrimagnetic", "kind_of_order_is_decided_in_this_method": false}, "notes_on_the_results": {"notes": ["The remaining notes are on the crystal's structure and ground state.", "The magnetic order is undecided, since the lowest states are too close to rank with confidence.", "The electrons with a U may settle in several states, and this is the lowest that a search found in this cell."]}, "run_times": {"this_property": ["Our DFT code, r²SCAN+U single point with density of states (52 atoms, 6×6×6 k-mesh, 12×12×12 k-mesh for the density of states, spin-polarised): 16 min on 32 vCPUs (AMD EPYC)."]}}